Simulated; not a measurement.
{"formula": "SrCaH4", "space_group": "Pnma", "property": "electric field gradients and quadrupole couplings", "method": {"name": "r²SCAN", "program": "dft", "known_error": "In our tests on 74 crystals, 83 quadrupole couplings of various elements lay typically 10% from the measured ones, and within 25% four times in five, though small ones can be far off."}, "notes": ["The gradients are for atoms at rest. Vzz is the tensor's principal value of largest size. A coupling is the size of eQVzz/h, for the isotope's tabulated quadrupole moment Q (Stone, IAEA, INDC(NDS)-0833, 2021). A site's number counts its element's sites in the structure's order.", "Our tests had no ²H.", "The remaining notes are on the crystal's structure and ground state.", "The gap in r²SCAN is typically 20 to 30% too narrow, by our tests."], "caution": "Some of these results are doubtful; see the notes after them.", "values": {"sites": {"Sr": {"Vzz_1e21_V_per_m2": 4.0, "asymmetry": 0.32, "isotope": "87Sr", "quadrupole_coupling_size_MHz": 29.5, "highest_NQR_line_MHz": 4.87}, "Ca": {"Vzz_1e21_V_per_m2": 1.92, "asymmetry": 0.43, "Vzz_axis": "along b", "isotope": "43Ca", "quadrupole_coupling_size_MHz": 1.9, "highest_NQR_line_MHz": 0.399}, "H1": {"Vzz_1e21_V_per_m2": 0.142, "asymmetry": 0.07, "isotope": "2H", "quadrupole_coupling_size_MHz": 0.0098, "highest_NQR_line_MHz": 0.0075}, "H2": {"Vzz_1e21_V_per_m2": -0.051, "asymmetry": 0.46, "isotope": "2H", "quadrupole_coupling_size_MHz": 0.0035, "highest_NQR_line_MHz": 0.003}, "H3": {"Vzz_1e21_V_per_m2": 0.086, "asymmetry": 0.9, "isotope": "2H", "quadrupole_coupling_size_MHz": 0.006, "highest_NQR_line_MHz": 0.0058}, "H4": {"Vzz_1e21_V_per_m2": -0.032, "asymmetry": 0.46, "isotope": "2H", "quadrupole_coupling_size_MHz": 0.0022, "highest_NQR_line_MHz": 0.0019}}}, "structure": {"cell": {"a": 6.11, "b": 3.72, "c": 14.054}, "sites": [["Sr", "4c", 0.2366, 0.25, 0.0688], ["Ca", "4c", 0.2668, 0.25, 0.8104], ["H", "4c", 0.0169, 0.25, 0.9241], ["H", "4c", 0.0301, 0.25, 0.2274], ["H", "4c", 0.1271, 0.25, 0.6612], ["H", "4c", 0.156, 0.25, 0.4315]], "relaxed_in": "r²SCAN", "starting_structure": "a calculated one from the Alexandria database"}, "ground_state": {"method": "r²SCAN", "program": "dft", "energy_above_hull_meV_per_atom": 16, "magnetic_order": "none"}, "notes_on_the_results": {"notes": ["Where the asymmetry is near 1, Vzz's sign and axis say little."]}, "run_times": {"this_property": ["r²SCAN single point with electric field gradients (24 atoms, 120 k-points): 22 s on 4 vCPUs (Intel Xeon)."]}}